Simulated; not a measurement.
{"formula": "Pd2HfAl", "space_group": "Fm-3m", "property": "relaxed structure and ground state", "method": {"name": "AM05", "program": "VASP 6.6.1", "in_general": "The crystal is relaxed with density functional theory in VASP, a plane-wave PAW code, using AM05, a GGA functional, with spin. DFT starts from a learned potential's guess (PET-MAD or PET-OMat) where that lies near the starting structure, and from the starting structure too where the guess goes far. A few collinear magnetic orders are tried wherever a moment survives, and the relaxation keeps the starting symmetry unless such an order lowers it. All this is at 0 K, for perfectly ordered crystals, without zero-point energy, spin–orbit coupling, a Hubbard U or long-range dispersion forces. VASP gives the energies, forces and stresses, and our own optimiser moves the atoms and the cell, with the stress corrected for the finite cutoff."}, "values": {"volume_Å3_per_atom": 15.97, "density_g_per_cm3": 10.87, "formation_energy_eV_per_atom": -0.834, "band_gap_eV": 0.0, "magnetic_order": "none"}, "structure": {"cell": {"a": 6.346}, "sites": [["Pd", "8c", 0.25, 0.25, 0.25], ["Hf", "4a", 0, 0, 0], ["Al", "4b", 0.5, 0.5, 0.5]], "relaxed_in": "AM05", "starting_structure": "a calculated one from the Materials Project", "before_relaxation": {"space_group": "Fm-3m", "cell": {"a": 6.379}, "sites": [["Pd", "8c", 0.25, 0.25, 0.25], ["Hf", "4a", 0, 0, 0], ["Al", "4b", 0.5, 0.5, 0.5]]}}, "notes_on_the_results": {"notes": ["Relaxed Pd₂HfAl: space group Fm-3m, 4 atoms in the primitive cell, 15.97 Å³ per atom, 10.87 g/cm³", "Neighbours: Pd has 4 Al at 2.75 Å, 4 Hf at 2.75 Å and 6 Pd at 3.17 Å. Hf has 8 Pd at 2.75 Å and 6 Al at 3.17 Å. Al has 8 Pd at 2.75 Å and 6 Hf at 3.17 Å.", "Formation energy: −0.834 eV per atom, from fcc Pd (space group Fm-3m), hcp Hf (space group P6_3/mmc) and fcc Al (space group Fm-3m).", "Magnetism: no moments. No lower state came from starting with parallel spins.", "Band gap (AM05): none, so it is a metal. The density of states at the Fermi level, averaged over about 0.1 eV, is 0.58 per eV per atom."]}, "run_times": {"this_calculation": ["VASP, AM05 single point, 3 runs (4 atoms, light settings): from 13 s (7×7×7 k-mesh) to 29 s (7×7×7 k-mesh, spin-polarised) on 16 vCPUs, summing to 66 s.", "The learned potential PET-OMat, finite-difference Hessian to precondition DFT's relaxation, 2 runs (4 atoms): 7 s each on 4 vCPUs (Intel Xeon).", "VASP, AM05 relaxation, 2 runs (4 atoms, 3 steps): 62 s (7×7×7 k-mesh) and 96 s (12×12×12 k-mesh) on 16 vCPUs (Intel Xeon).", "VASP, AM05 single point with band energies (4 atoms, 9×9×9 k-mesh, bands at 72 k-points): 30 s on 16 vCPUs (AMD EPYC).", "Together these used 69 vCPU-minutes."]}}